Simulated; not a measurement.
{"material": "CoSi on GaSb(001)", "family": "semiconductors under one contact", "design": {"semiconductor": "GaSb", "face": "(001)", "contact": "CoSi"}, "name": "CoSi on GaSb(001)", "semiconductor": "GaSb", "semiconductor_face": "(001)", "contact": "CoSi", "contact_structure": "FeSi type", "contact_space_group": "P2_13", "spin": "none, so any magnetic order is left out", "terminating_element": null, "segregated_element": null, "method": "Periodic cells of alternating semiconductor and contact, each with two interfaces and its own orientation of the contact, which takes the strain. The learned potential PET-MAD chose each cell's endings and arrangement. Our DFT code then relaxed all but the semiconductor's middle in r²SCAN (PAW, 480 eV). A barrier joins r²SCAN's Fermi level to the bulk's HSE06 band edges through the electrostatic potential in that middle, with spin–orbit coupling in the valence edge. It and the interface energy are means of the cell's two interfaces. The interface energy is against the bulk semiconductor and the strained contact, whose strain energy is the learned potential's, at the chemical potentials given, which are in the middle of any range that is left free, and against the pure element for any added atoms. That with no reservoir has each cell at the potentials that favour it least, of those that the two crystals allow. A relaxation has settled once its forces are under 0.12 eV/Å and the next step promises under 0.03 eV, or once they are under 0.35 eV/Å and two steps have gained under 0.03 eV.", "check_against_measurements": {"summary": "The calculated electron barriers were compared with 84 published values, for cleanly laid metals and a few silicides on 16 semiconductors, and their difference between two semiconductors under one contact was 0.42 eV off (root mean square), or 0.38 eV without two partly finished cases. Diamond, SiC, GaN and ZnO were then set aside, as their barriers had been 0.6 to 1.2 eV off in separate checks of changing the contact, and on the other eleven it was 0.30 eV off, against 0.58 eV for predicting none, with barriers that were 0.16 eV too low on average, and nearly 0.4 eV on ZnS, ZnTe and CdTe. The difference between two contacts on one III–V crystal was worse than predicting none, and so was that between two nitrides or other such compounds on Si or Ge. On Ge, counting a later comparison, six of the seven contacts that were calculated under 0.35 eV measure 0.49 to 0.60. The ordered alloys, InAs, GaSb, AlSb, AlP, BP, BAs, BeTe, CdSe, the polar faces of CdS, compound contacts on any of these but Si and Ge, hole barriers, interface energies and the effect of changing the face are unchecked.", "properties": {"electron barrier": {"bar": "missed, with an error in a change of 0.42 eV, against a bar of 0.40 and 1.50 for predicting no change, once two partly finished cases are counted", "least_change_taken_as_resolved": "0.45 eV"}}, "failed": {"a barrier's change between two contacts on one III–V crystal": "an error in a change of 0.22 eV, against a bar of 0.40 and 0.17 for predicting no change", "a barrier's change between two nitrides or other such compounds on Si or Ge": "an error in a change of 0.36 eV, against a bar of 0.40 and 0.26 for predicting no change"}}, "notes": ["with one cell, the barrier is that of the arrangement found, and another search could give a different one", "every interface is clean and at 0 K; the search lets the outer 3 to 4 Å of each crystal mix, which for a reactive metal can take up most or all of the contact, as that may be only 11 Å thick", "the search is short and can miss the lowest arrangement, and the barriers have no image lowering or band bending", "the k-mesh is shifted to leave out the zone's centre, so states at a band's very edge aren't sampled; a negative barrier means that the Fermi level lies in the band, and its size is rough", "VASP supplied the band edges' small steps from the k-mesh to the true extrema, and the spin–orbit shift"], "electron_barrier_eV": 0.32, "hole_barrier_eV": 0.22, "hse06_band_gap_eV": 0.54, "interface_energy_J_per_m2": 1.44, "interface_energy_with_no_reservoir_J_per_m2": 1.59, "values_are": "means over the cells", "cells_without_a_result": 0, "barrier_standard_error_eV": 0.14, "barrier_standard_error_is": "from the 0.14 eV by which such a contact's cells usually scatter", "chemical_potentials_against_the_elements_eV": {"Ga": -0.23, "Sb": -0.23, "Co": -0.49, "Si": -0.49}, "cells": [{"contact_face": "(100)", "contact_strains_percent": [-1.1, -1.1], "area_angstrom2": 37.6, "formula": "Co22Ga17Sb16Si21", "electron_barrier_eV": 0.32, "hole_barrier_eV": 0.22, "interface_energy_J_per_m2": 1.44, "k_mesh": [4, 4, 1], "largest_force_eV_per_angstrom": 0.116, "relaxation_settled": true, "thickest_mixed_layer_angstrom": 0.0, "contact_atoms": 43, "contact_atoms_over_3.6_angstrom_from_the_semiconductors": 26, "structure_from_the_learned_potential": {"lattice_angstrom": [[4.336, 4.336, 0.0], [-4.336, 4.336, 0.0], [0.558, 3.196, 36.609]], "species": ["Co", "Co", "Si", "Si", "Si", "Si", "Co", "Co", "Co", "Co", "Si", "Si", "Sb", "Sb", "Ga", "Ga", "Sb", "Sb", "Ga", "Ga", "Sb", "Sb", "Ga", "Ga", "Sb", "Sb", "Ga", "Ga", "Sb", "Sb", "Ga", "Ga", "Sb", "Sb", "Ga", "Ga", "Sb", "Sb", "Ga", "Ga", "Sb", "Sb", "Ga", "Ga", "Ga", "Co", "Co", "Si", "Si", "Si", "Co", "Co", "Si", "Co", "Co", "Si", "Si", "Si", "Co", "Co", "Co", "Co", "Si", "Si", "Si", "Si", "Co", "Co", "Co", "Co", "Si", "Si", "Si", "Si", "Co", "Co"], "cartesian_positions_angstrom": [[-0.788, 3.021, -13.694], [-0.788, 7.357, -13.694], [1.434, 6.482, -13.606], [1.434, 2.146, -13.606], [-0.767, 5.099, -12.781], [-0.766, 0.763, -12.78], [-2.983, 4.276, -12.722], [1.353, 4.276, -12.722], [-1.995, 6.478, -11.483], [-1.995, 2.141, -11.483], [0.143, 7.083, -11.463], [0.143, 2.746, -11.463], [-2.161, 4.388, -10.037], [2.176, 4.388, -10.037], [0.024, 4.335, -8.434], [-4.313, 4.333, -8.433], [-0.0, 2.168, -6.913], [-0.0, 6.504, -6.913], [-2.168, 2.168, -5.366], [2.168, 2.168, -5.366], [-2.168, 4.336, -3.833], [2.168, 4.336, -3.833], [0.0, 0.0, -2.3], [0.0, 4.336, -2.3], [0.0, 2.168, -0.766], [0.0, 6.504, -0.766], [-2.168, 2.168, 0.766], [2.168, 2.168, 0.766], [-2.168, 4.336, 2.3], [2.168, 4.336, 2.3], [0.0, 0.0, 3.833], [0.0, 4.336, 3.833], [0.0, 2.168, 5.366], [0.0, 6.504, 5.366], [-2.168, 2.165, 6.897], [2.169, 2.168, 6.899], [-2.206, 4.333, 8.437], [2.133, 4.335, 8.444], [-0.056, 4.284, 9.986], [4.288, 4.297, 9.995], [0.255, 6.445, 11.553], [0.289, 2.116, 11.577], [-1.926, 3.229, 12.686], [2.461, 3.363, 12.696], [-2.442, 5.33, 13.955], [-0.227, 6.247, 14.103], [-0.354, 1.909, 14.108], [1.885, 5.326, 14.162], [-0.197, 4.044, 14.905], [-0.168, 8.381, 14.908], [1.907, 3.169, 15.1], [-2.426, 3.127, 15.125], [0.617, 1.824, 16.326], [2.846, 5.294, 16.33], [-1.488, 5.302, 16.349], [0.599, 6.165, 16.355], [2.804, 3.178, 17.192], [-1.525, 3.187, 17.197], [-3.655, 4.058, 17.267], [0.685, 4.058, 17.27], [-0.228, 1.88, 18.526], [-0.227, 6.219, 18.537], [1.991, 5.355, 18.575], [-2.346, 5.355, 18.574], [-0.178, 8.338, 19.403], [-0.178, 4.0, 19.404], [-2.394, 3.133, 19.467], [1.941, 3.132, 19.466], [2.851, 5.298, 20.732], [-1.486, 5.298, 20.732], [0.635, 6.164, 20.782], [0.634, 1.828, 20.781], [-1.537, 3.185, 21.617], [2.799, 3.185, 21.617], [0.684, 4.046, 21.665], [-3.652, 4.046, 21.665]]}, "structure_relaxed_in_r2scan": {"lattice_angstrom": [[4.336, 4.336, 0.0], [-4.336, 4.336, 0.0], [0.547, 3.201, 36.596]], "species": ["Co", "Co", "Si", "Si", "Si", "Si", "Co", "Co", "Co", "Co", "Si", "Si", "Sb", "Sb", "Ga", "Ga", "Sb", "Sb", "Ga", "Ga", "Sb", "Sb", "Ga", "Ga", "Sb", "Sb", "Ga", "Ga", "Sb", "Sb", "Ga", "Ga", "Sb", "Sb", "Ga", "Ga", "Sb", "Sb", "Ga", "Ga", "Sb", "Sb", "Ga", "Ga", "Ga", "Co", "Co", "Si", "Si", "Si", "Co", "Co", "Si", "Co", "Co", "Si", "Si", "Si", "Co", "Co", "Co", "Co", "Si", "Si", "Si", "Si", "Co", "Co", "Co", "Co", "Si", "Si", "Si", "Si", "Co", "Co"], "cartesian_positions_angstrom": [[-0.76, 3.028, -13.66], [-0.76, 7.364, -13.66], [1.461, 6.496, -13.592], [1.461, 2.159, -13.592], [-0.751, 5.111, -12.792], [-0.751, 0.775, -12.792], [-2.962, 4.296, -12.667], [1.375, 4.296, -12.667], [-1.941, 6.486, -11.443], [-1.941, 2.15, -11.444], [0.211, 7.011, -11.442], [0.211, 2.675, -11.442], [-2.231, 4.417, -10.003], [2.105, 4.417, -10.003], [-0.046, 4.326, -8.42], [-4.382, 4.326, -8.42], [-0.01, 2.164, -6.903], [-0.01, 6.501, -6.903], [-2.168, 2.168, -5.366], [2.168, 2.168, -5.366], [-2.168, 4.336, -3.833], [2.168, 4.336, -3.833], [0.0, 0.0, -2.3], [0.0, 4.336, -2.3], [0.0, 2.168, -0.766], [0.0, 6.504, -0.766], [-2.168, 2.168, 0.766], [2.168, 2.168, 0.766], [-2.168, 4.336, 2.3], [2.168, 4.336, 2.3], [0.0, 0.0, 3.833], [0.0, 4.336, 3.833], [0.0, 2.168, 5.366], [0.0, 6.504, 5.366], [-2.176, 2.159, 6.904], [2.162, 2.154, 6.904], [-2.248, 4.317, 8.45], [2.092, 4.316, 8.445], [-0.098, 4.24, 10.002], [4.226, 4.264, 10.01], [0.353, 6.398, 11.552], [0.408, 2.058, 11.58], [-1.856, 3.235, 12.639], [2.536, 3.4, 12.653], [-2.444, 5.358, 13.954], [-0.234, 6.263, 14.069], [-0.37, 1.914, 14.074], [1.873, 5.344, 14.151], [-0.192, 4.045, 14.896], [-0.162, 8.383, 14.904], [1.908, 3.2, 15.084], [-2.425, 3.147, 15.093], [0.628, 1.846, 16.315], [2.856, 5.322, 16.296], [-1.474, 5.328, 16.312], [0.611, 6.188, 16.347], [2.815, 3.201, 17.177], [-1.515, 3.209, 17.18], [-3.647, 4.076, 17.231], [0.69, 4.078, 17.238], [-0.214, 1.886, 18.518], [-0.214, 6.224, 18.529], [2.002, 5.368, 18.568], [-2.336, 5.368, 18.566], [-0.168, 8.354, 19.389], [-0.168, 4.015, 19.391], [-2.378, 3.158, 19.447], [1.959, 3.157, 19.447], [2.855, 5.323, 20.742], [-1.483, 5.322, 20.743], [0.646, 6.176, 20.774], [0.646, 1.84, 20.772], [-1.53, 3.196, 21.604], [2.807, 3.195, 21.604], [0.691, 4.049, 21.658], [-3.646, 4.05, 21.658]]}}], "notes_on_the_results": {"notes": ["the search could add or remove atoms at the chemical potentials given, as if from a reservoir, and the interface energy includes what that gained; had the two crystals been their only source, with pure elements left over, the same cells would give 1.59 J/m², or less if those elements reacted in turn", "the calculated gap is 0.2 to 0.4 eV narrower than the measured one"]}, "run_times": ["structure search with the learned potential PET-MAD (76 atoms): 566 s on 16 vCPUs (AMD EPYC).", "r²SCAN relaxation in our DFT code (76 atoms): 69 s on 16 vCPUs (Intel Xeon).", "r²SCAN single point in our DFT code (76 atoms): 261 s on 16 vCPUs (AMD EPYC)."]}